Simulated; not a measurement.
{"formula": "K2Tl2Se2S", "space_group": "C2/m", "property": "effective masses", "method": {"name": "r²SCAN+rVV10 without spin–orbit coupling or phonons, as the bare bands' conductivity masses, averaged over each edge's carriers at 300 K", "program": "The DFT code and BoltzTraP2 26.3.1", "known_error": "In our tests against HSE06 with spin–orbit coupling, r²SCAN's mean masses were 8% off for the electrons of 12 semiconductors and 13% off for the holes of nine, which were mostly too light."}, "notes": ["A carrier's mass is the harmonic mean over directions.", "The distance to the next band is the least at one k-point, among the states within 0.1 eV of the edge.", "Coordinates of k are in the reciprocal axes of the conventional cell."], "caution": "The crystal's structure or ground state is in some doubt; see the notes after the results.", "values": {"electron_mass_mₑ": 0.23, "electron_masses_by_direction_mₑ": {"at 6° from the normal to the bc plane": 0.11, "along b": 0.27, "at 6° from c": 2.0}, "electron_density_of_states_mass_mₑ": 0.57, "effective_density_of_conduction_states_at_300_K_per_cm3": 1.1e+19, "conduction_bottom_at": "near k = (0.4, 0, 0.05)", "distance_to_the_next_conduction_band_eV": 1.72, "hole_mass_mₑ": 0.46, "hole_masses_by_direction_mₑ": {"at 5° from the normal to the bc plane": 0.19, "along b": 1.1, "at 5° from c": 4.0}, "hole_density_of_states_mass_mₑ": 1.8, "effective_density_of_valence_states_at_300_K_per_cm3": 6.3e+19, "valence_top_at": "near k = (0.17, 0.17, 0.33)", "distance_to_the_next_valence_band_eV": 1.03}, "structure": {"cell": {"a": 14.758, "b": 4.249, "c": 8.162, "beta": 119.08}, "sites": [["K", "4i", 0.4667, 0, 0.2483], ["Tl", "4i", 0.1957, 0, 0.2714], ["Se", "4i", 0.1563, 0, 0.5996], ["S", "2a", 0, 0, 0]], "relaxed_in": "r²SCAN+rVV10", "starting_structure": "a calculated one from the Alexandria database"}, "ground_state": {"method": "r²SCAN+rVV10", "program": "dft", "energy_above_hull_meV_per_atom": 63, "magnetic_order": "none"}, "notes_on_the_results": {"notes": ["The remaining notes are on the crystal's structure and ground state.", "In r²SCAN+rVV10, a gap as narrow as this crystal's is often half the real one, or less."]}, "run_times": {"this_property": ["r²SCAN+rVV10 single point with band energies, 5 runs (7 atoms, 108 k-points): from 4 s (bands at 69 k-points) to 13 s (bands at 320 k-points) on 16 vCPUs, summing to 35 s.", "r²SCAN+rVV10 single point with band energies (7 atoms, 108 k-points, bands at 2 k-points): 14 s on 4 vCPUs (Intel Xeon).", "BoltzTraP2, band interpolation and Boltzmann transport (7 atoms, 2 bands, 547 irreducible k-points): 4 s on 4 vCPUs (AMD EPYC).", "Together these used 11 vCPU-minutes."]}}